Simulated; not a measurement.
{"material": "amorphous GeO₂", "defect": "Bi in place of Ge", "method": "These results are calculated by density functional theory, in the hybrid HSE06 unless a key names another functional. The film is modelled by 6 periodic cells, with no surface, which were chosen from 11 for a low energy and a wide gap. First the learned potential PET-MAD-S 1.6 quenched them from the melt at about 60 K/ps, with springs to keep hot anions from pairing. r²SCAN then aged each by keeping whichever of over 100 local disturbances lowered it, and r²SCAN+rVV10 relaxed it to zero stress. Plain r²SCAN then relaxed its atoms once more. Each site is a random Ge atom of a cell. The film only relaxes about the defect, and isn't melted or annealed with it, so an impurity that was there during growth may be bonded otherwise. Our plane-wave PAW DFT code relaxed each charge at fixed volume and spin, first in r²SCAN (500 eV) from distorted starts and from the neighbouring charges' structures, and then in HSE06 (450 eV) from the best of those, at the k-point (¼, ¼, ¼), with Γ too for the band edges. Spin–orbit coupling and zero-point motion are left out. Charged cells have Kumagai and Oba's correction, and vertical levels that of Gake et al., both in our own code, with the film's dielectric constants from perturbation theory in r²SCAN, at Γ in one to three of its cells.", "known_error": "In our tests, mostly on vacancies, H and main-group guests in oxides and nitrides, a site's thermodynamic level in HSE06 moved by 0.05 eV in VASP at the same structures (root mean square), by 0.2 in a cell four times as large, and by 0.2 with 60% more starts, which moved a mean of six sites by 0.1. Most hardly moved, and a few by 1 eV or more. Those starts moved HSE06's vertical levels by 0.4 eV, and formation energies in both HSE06 and r²SCAN by 0.2, apart from two sites in Si₃N₄. Where we compared them, HSE06's gaps of such cells lay from about 1.5 eV under measured ones (SiO₂ and AlN) to about 1 over (Nb₂O₅), so whether a level near an edge is in a real film's gap isn't settled.", "check_against_measurements": "In HSE06, eleven vertical levels in amorphous oxides were 0.9 eV from measured absorption, photoemission and detrapping energies (root mean square), which misses our bar of 0.6, though an absorption also has the attraction that these leave out. The error in a change was 1.2 eV, against 2.1 for predicting none. HSE06's thermodynamic levels in two silicate glasses failed against redox potentials in melts: under 80% of pairs were in order, and changes were worse than predicting none. A melt compensates each charge and these cells don't, and the errors follow the defect's charge, by about 1 eV for each unit.", "definitions": "A level is the Fermi level at which two relaxed charges are equal in energy, whatever barrier lies between them. A vertical level keeps the atoms of its first charge, and has no attraction between electron and hole. Each method's edges are its own highest filled and lowest empty levels of the same cell with nothing added. They can be tail states, and they and the film's own traps can lie on the miscoordinated atoms that a fast quench leaves. U is the level at which a charge gains an electron less that at which it loses one. It is given only at sites where every carrier is on or beside the defect, and the spin on the Bi changes in both steps with no bond between anions made or broken, so its mean needn't be the difference of the mean levels. A carrier counts as spread if under about half of it lies in a sphere of 15 atoms' volume. So small a cell can't hold a shallow, hydrogen-like state. A state with no unpaired electron is spin-restricted. Each method has its own state of each charge, which is the lowest that it found, except that one with a spread carrier has to be 0.7 eV lower to count, and one with a carrier trapped elsewhere 0.5 eV. Charges that weren't tried can be lower, as the film itself can trap further carriers. A bond is any contact within 0.45 Å of the covalent radii's sum that no third atom bridges at over 80°. Formation energies have the Fermi level at the method's own valence edge, and exchange atoms with rhombohedral Bi and Ge. They leave out what the glass itself gained, where undoing the defect shows a gain. If the Bi held all the change, its formal valence would be the charge plus 4. An atom's spin or share is that in its Voronoi cell.", "charges_tried": ["+1", "0", "−1", "−2"], "site": "2 of 6", "place_angstrom": [1.78, 9.92, 6.02], "bonds_of_the_Ge_that_was_there_in_r2scan": "O at 1.74, O at 1.74, O at 1.74, O at 1.75 Å", "the_host_cells_atoms_by_number_of_bonds_in_r2scan": {"Ge": {"4": 36}, "O": {"2": 72}}, "structure_before_relaxing_made_from_the_r2scan_host": {"lattice_angstrom": [[11.994, -0.055, -0.457], [-0.064, 13.009, -0.021], [-0.457, 0.013, 11.754]], "positions_angstrom": {"Ge1": [7.3, 2.34, 7.74], "Ge2": [1.09, 11.44, 0.11], "Ge3": [5.47, 3.15, 1.85], "Ge4": [3.83, 7.28, 7.82], "Ge5": [9.53, 8.63, 2.75], "Ge6": [8.11, 8.25, 7.25], "Ge7": [3.83, 7.45, 4.79], "Ge8": [6.72, 4.62, 4.1], "Ge9": [0.98, 6.2, 7.11], "Ge10": [3.81, 0.71, 3.23], "Ge11": [1.48, 1.6, 10.77], "Ge12": [1.47, 12.85, 5.11], "Ge13": [7.43, 9.04, 10.18], "Ge14": [3.12, 9.73, 11.31], "Ge15": [3.67, 4.79, 3.41], "Ge16": [11.74, 3.31, 0.39], "Ge17": [9.01, 2.86, 5.45], "Ge18": [10.55, 12.72, -0.31], "Ge19": [7.4, 6.18, 11.47], "Ge20": [8.37, 11.04, 0.94], "Ge21": [4.8, 7.33, 10.65], "Ge22": [1.98, 1.33, 7.74], "Ge23": [4.63, 1.23, 11.28], "Ge24": [10.37, 5.74, 1.64], "Ge25": [10.98, 8.35, 5.73], "Ge26": [3.99, 10.48, 8.29], "Ge27": [5.05, 0.28, 8.36], "Ge28": [9.55, 2.2, 9.81], "Ge29": [11.16, 3.31, 3.51], "Ge30": [7.72, 5.34, 8.5], "Ge31": [1.89, 3.65, 5.6], "Ge32": [5.19, 11.58, 1.57], "Ge33": [0.87, 13.34, 2.28], "Ge34": [10.55, 4.41, 7.74], "Ge35": [6.94, 7.78, 4.35], "O36": [7.86, 2.24, 9.4], "O37": [2.5, 1.13, 2.12], "O38": [5.7, 6.48, 11.89], "O39": [-1.41, 2.97, 9.07], "O40": [10.24, 8.97, 4.3], "O41": [6.8, 4.12, 2.42], "O42": [7.4, 3.29, 4.96], "O43": [4.49, 12.12, 3.08], "O44": [7.03, 4.07, 7.52], "O45": [4.67, 12.85, 0.51], "O46": [6.0, 2.44, 0.37], "O47": [1.86, 9.96, -0.32], "O48": [9.89, 4.22, 6.12], "O49": [8.22, 7.65, 10.91], "O50": [9.85, 2.27, 4.05], "O51": [0.22, 9.52, 6.7], "O52": [3.33, 0.41, 8.34], "O53": [7.82, 8.27, 2.91], "O54": [1.02, 1.81, 9.09], "O55": [7.39, 8.74, 5.74], "O56": [11.37, 11.22, -0.68], "O57": [2.59, 8.61, 5.21], "O58": [0.21, 3.27, 5.37], "O59": [2.58, 3.56, 4.01], "O60": [3.15, 2.06, 10.89], "O61": [9.46, 5.46, 8.6], "O62": [4.46, 10.11, 1.01], "O63": [5.26, 8.08, 3.99], "O64": [5.27, 11.62, 7.91], "O65": [11.98, 2.78, 2.06], "O66": [4.09, 4.27, 1.8], "O67": [0.99, 0.32, 6.7], "O68": [3.06, 6.42, 3.59], "O69": [5.6, 0.65, 9.97], "O70": [11.61, 5.08, 0.57], "O71": [0.65, 2.89, 11.63], "O72": [2.58, 10.77, 7.31], "O73": [4.51, 8.89, 7.85], "O74": [4.41, 6.71, 6.28], "O75": [2.59, 2.71, 6.87], "O76": [0.31, 13.44, 3.92], "O77": [5.04, 4.74, 4.51], "O78": [6.9, 11.31, 1.81], "O79": [9.74, 2.93, 11.39], "O80": [2.06, 7.32, 7.94], "O81": [3.62, 10.73, 9.97], "O82": [7.93, 9.41, 8.55], "O83": [9.83, 8.08, 7.01], "O84": [5.72, 8.79, 10.31], "O85": [9.55, 10.11, 1.82], "O86": [4.5, 6.4, 9.18], "O87": [2.08, 5.3, 6.12], "O88": [3.26, 7.99, 11.12], "O89": [7.21, 6.86, 7.81], "O90": [7.19, 5.08, 10.13], "O91": [11.65, 13.74, 0.64], "O92": [10.46, 4.89, 3.18], "O93": [1.53, 11.14, 4.8], "O94": [1.25, 11.67, 1.85], "O95": [-2.0, 0.58, 10.39], "O96": [11.81, 6.82, 5.54], "O97": [8.61, 1.74, 6.73], "O98": [5.07, 1.9, 3.04], "O99": [8.75, 5.49, 1.02], "O100": [12.15, 5.08, 7.77], "O101": [1.73, 12.87, -0.7], "O102": [9.11, 12.6, 0.67], "O103": [3.1, 0.61, 4.83], "O104": [7.48, 6.12, 4.56], "O105": [7.74, 10.5, 11.05], "O106": [5.89, 1.41, 7.34], "O107": [10.54, 7.45, 1.95], "Bi108": [1.78, 9.92, 6.02]}}, "gap_in_hse06_ev": 5.3, "gap_in_r2scan_ev": 4.03, "levels": [{"charges": "+1/0", "above_valence_edge_in_hse06_ev": 2.05, "below_conduction_edge_in_hse06_ev": 3.26, "above_valence_edge_in_r2scan_ev": 1.16}, {"charges": "0/−1", "above_valence_edge_in_hse06_ev": 3.08, "below_conduction_edge_in_hse06_ev": 2.23, "above_valence_edge_in_r2scan_ev": 2.24}, {"charges": "−1/−2", "above_valence_edge_in_hse06_ev": 6.37, "below_conduction_edge_in_hse06_ev": -1.06, "above_valence_edge_in_r2scan_ev": 5.34, "notes_on_hse06": ["Here it lies above the conduction edge, so charge −2 is at best metastable.", "Here the spin changes on the atoms beside the Bi, and hardly on the Bi itself."]}], "vertical_levels": [{"from_charge": "+1", "to_charge": "0", "above_valence_edge_in_hse06_ev": 3.36, "below_conduction_edge_in_hse06_ev": 1.94}, {"from_charge": "0", "to_charge": "+1", "above_valence_edge_in_hse06_ev": 0.74, "below_conduction_edge_in_hse06_ev": 4.56}, {"from_charge": "0", "to_charge": "−1", "above_valence_edge_in_hse06_ev": 4.08, "below_conduction_edge_in_hse06_ev": 1.22}, {"from_charge": "−1", "to_charge": "0", "above_valence_edge_in_hse06_ev": 2.12, "below_conduction_edge_in_hse06_ev": 3.18}, {"from_charge": "−2", "to_charge": "−1", "above_valence_edge_in_hse06_ev": 3.95, "below_conduction_edge_in_hse06_ev": 1.35}], "u_by_charge_in_hse06_ev": {"0": 1.03}, "states_in_hse06": [{"charge": "+1", "unpaired_electrons": 0, "lowest_of_the_charges_tried_at_fermi_levels": "below 2.05 eV", "formation_energy_in_r2scan_ev": 2.07, "correction_included_in_hse06_ev": 0.36, "bonds_of_the_added_Bi": "O at 1.99, O at 1.99, O at 1.99, O at 2.00, O at 2.46 Å", "unpaired_electrons_tried_in_either_method": [0], "starts": {"HSE06": 1, "r²SCAN": 7}, "largest_force_ev_per_angstrom": 0.043, "relaxed_positions_of_atoms_that_moved_over_0.15_angstrom": {"Ge6": [7.97, 8.14, 7.17], "Ge7": [3.85, 7.36, 4.67], "Ge9": [0.86, 6.29, 6.98], "Ge14": [3.15, 9.69, 11.5], "Ge25": [10.77, 8.32, 5.62], "Ge26": [4.0, 10.49, 8.51], "O39": [-1.33, 3.1, 9.09], "O40": [10.16, 9.06, 4.2], "O51": [-0.17, 9.55, 6.86], "O57": [2.63, 8.63, 4.9], "O61": [9.31, 5.46, 8.65], "O62": [4.43, 10.07, 1.21], "O63": [5.25, 7.97, 3.85], "O72": [2.37, 10.81, 7.87], "O73": [4.27, 8.99, 7.65], "O80": [1.97, 7.58, 7.6], "O81": [3.88, 10.64, 10.22], "O83": [9.63, 7.75, 6.79], "O84": [5.7, 8.57, 9.97], "O85": [9.54, 10.12, 1.66], "O86": [4.2, 6.41, 9.15], "O89": [7.04, 6.78, 7.74], "O90": [7.0, 5.11, 10.11], "O93": [1.56, 11.14, 5.01], "O95": [-1.82, 0.65, 10.38], "O96": [11.87, 6.99, 5.31], "O100": [11.99, 5.41, 7.76], "O102": [9.05, 12.58, 0.45], "O105": [7.49, 10.43, 10.99], "Bi108": [1.76, 9.68, 6.35]}}, {"charge": "0", "unpaired_electrons": 1, "carriers": "on or beside the defect", "lowest_of_the_charges_tried_at_fermi_levels": "above 2.05 eV and below 3.08 eV", "formation_energy_in_r2scan_ev": 3.23, "bonds_of_the_added_Bi": "O at 2.02, O at 2.04, O at 2.14, O at 2.15 Å", "atoms_with_most_spin": [{"atom": "O51", "spin": 0.29, "from_the_added_atom_angstrom": 2.1, "bonds": "Ge at 1.74, Bi at 2.15 Å"}, {"atom": "O57", "spin": 0.27, "from_the_added_atom_angstrom": 2.1, "bonds": "Ge at 1.73, Bi at 2.14 Å"}, {"atom": "Bi108", "spin": 0.2}, {"atom": "O72", "spin": 0.12, "from_the_added_atom_angstrom": 2.0, "bonds": "Ge at 1.74, Bi at 2.04 Å"}], "unpaired_electrons_tried_in_either_method": [1], "starts": {"HSE06": 1, "r²SCAN": 12}, "largest_force_ev_per_angstrom": 0.034, "relaxed_positions_of_atoms_that_moved_over_0.15_angstrom": {"Ge6": [7.89, 8.12, 7.21], "Ge7": [3.88, 7.46, 4.64], "Ge25": [10.73, 8.39, 5.81], "Ge30": [7.57, 5.26, 8.52], "O51": [-0.37, 9.72, 7.03], "O55": [7.21, 8.65, 5.7], "O57": [2.99, 8.93, 4.77], "O61": [9.31, 5.41, 8.64], "O63": [5.35, 7.79, 3.75], "O72": [2.49, 10.97, 7.55], "O73": [4.38, 8.96, 7.81], "O80": [2.02, 7.44, 7.83], "O81": [3.68, 10.69, 10.11], "O83": [9.54, 7.68, 6.85], "O89": [6.99, 6.76, 7.84], "O93": [1.27, 11.24, 4.89], "O96": [11.9, 7.11, 5.5], "O100": [12.0, 5.31, 7.78], "O106": [5.99, 1.29, 7.3], "Bi108": [1.61, 9.73, 6.18]}}, {"charge": "−1", "unpaired_electrons": 0, "carriers": "on or beside the defect", "lowest_of_the_charges_tried_at_fermi_levels": "above 3.08 eV", "formation_energy_in_r2scan_ev": 5.47, "correction_included_in_hse06_ev": 0.18, "bonds_of_the_added_Bi": "O at 2.05, O at 2.09, O at 2.25, O at 2.32 Å", "unpaired_electrons_tried_in_either_method": [0, 2], "starts": {"HSE06": 1, "r²SCAN": 21}, "largest_force_ev_per_angstrom": 0.015, "relaxed_positions_of_atoms_that_moved_over_0.15_angstrom": {"Ge6": [7.83, 8.1, 7.19], "Ge7": [3.94, 7.53, 4.57], "Ge25": [10.7, 8.46, 5.92], "Ge30": [7.57, 5.25, 8.52], "Ge35": [7.04, 7.6, 4.23], "O51": [-0.5, 9.79, 7.14], "O53": [7.95, 8.15, 2.86], "O55": [7.13, 8.6, 5.67], "O57": [3.22, 9.04, 4.7], "O61": [9.31, 5.4, 8.63], "O63": [5.43, 7.56, 3.64], "O67": [0.95, 0.5, 6.72], "O72": [2.52, 10.97, 7.38], "O74": [4.34, 6.79, 6.16], "O76": [0.32, 13.64, 3.93], "O82": [7.82, 9.3, 8.46], "O83": [9.44, 7.62, 6.79], "O87": [1.95, 5.38, 6.13], "O89": [6.96, 6.74, 7.87], "O93": [1.21, 11.27, 4.82], "O96": [11.82, 7.11, 5.59], "O100": [12.02, 5.26, 7.79], "O104": [7.61, 5.97, 4.56], "O106": [5.99, 1.29, 7.28], "Bi108": [1.55, 9.68, 6.06]}}, {"charge": "−2", "unpaired_electrons": 1, "carriers": "on or beside the defect", "formation_energy_in_r2scan_ev": 10.81, "correction_included_in_hse06_ev": 0.68, "bonds_of_the_added_Bi": "O at 2.04, O at 2.12, O at 2.13, Ge at 3.05 Å", "atoms_with_most_spin": [{"atom": "Ge12", "spin": 0.39, "from_the_added_atom_angstrom": 3.0, "bonds": "O at 1.78, O at 1.83, O at 1.89, O at 1.98, Bi at 3.05 Å"}, {"atom": "O76", "spin": 0.14, "from_the_added_atom_angstrom": 3.0, "bonds": "Ge at 1.71, Ge at 1.98 Å"}], "other_minima": [{"uncorrected_energy_over_this_in_hse06_ev": -0.1, "unpaired_electrons": 1, "carriers": "some trapped elsewhere in the film"}], "unpaired_electrons_tried_in_either_method": [1], "starts": {"HSE06": 2, "r²SCAN": 18}, "largest_force_ev_per_angstrom": 0.037, "relaxed_positions_of_atoms_that_moved_over_0.15_angstrom": {"Ge3": [5.55, 2.95, 1.97], "Ge4": [3.72, 7.49, 7.59], "Ge5": [9.78, 8.62, 2.7], "Ge6": [7.95, 8.43, 7.15], "Ge7": [3.88, 7.49, 4.52], "Ge10": [3.87, 0.54, 3.42], "Ge12": [1.83, 12.48, 5.62], "Ge13": [7.27, 9.07, 10.14], "Ge14": [3.04, 9.77, 11.07], "Ge18": [10.55, 12.72, -0.12], "Ge19": [7.23, 6.11, 11.3], "Ge21": [4.67, 7.39, 10.48], "Ge22": [1.98, 1.58, 7.81], "Ge24": [10.14, 5.68, 1.45], "Ge25": [10.72, 8.43, 5.72], "Ge26": [3.72, 10.74, 7.98], "Ge30": [7.78, 5.43, 8.38], "Ge31": [1.82, 3.83, 5.62], "Ge33": [0.93, 13.11, 2.54], "Ge35": [7.09, 7.91, 4.12], "O37": [2.51, 0.99, 2.39], "O38": [5.53, 6.44, 11.67], "O39": [-1.43, 3.03, 9.21], "O40": [9.56, 8.24, 4.45], "O43": [4.42, 11.93, 3.05], "O44": [7.23, 4.06, 7.46], "O46": [6.09, 2.26, 0.47], "O47": [1.78, 9.99, -0.45], "O49": [8.0, 7.55, 10.64], "O51": [-0.09, 9.72, 6.05], "O52": [3.36, 0.75, 8.44], "O53": [7.88, 8.45, 2.68], "O54": [1.04, 1.95, 9.22], "O55": [7.15, 8.81, 5.66], "O57": [2.62, 8.61, 4.82], "O58": [0.16, 3.45, 5.33], "O60": [3.18, 2.05, 11.04], "O62": [4.36, 10.08, 0.81], "O63": [5.36, 8.0, 3.74], "O64": [5.15, 11.77, 7.81], "O66": [4.14, 4.0, 1.86], "O67": [1.06, 0.61, 6.73], "O68": [3.19, 6.31, 3.38], "O72": [2.47, 11.29, 6.93], "O73": [4.27, 9.13, 7.63], "O74": [4.32, 6.83, 6.11], "O75": [2.48, 3.04, 7.01], "O76": [0.52, 12.88, 4.19], "O79": [9.75, 2.79, 11.53], "O81": [3.38, 10.8, 9.71], "O82": [7.57, 9.5, 8.49], "O83": [9.68, 8.58, 7.13], "O84": [5.55, 8.9, 10.35], "O85": [9.59, 10.26, 2.0], "O86": [4.49, 6.62, 8.92], "O87": [1.88, 5.52, 5.97], "O88": [3.12, 8.03, 10.92], "O89": [7.26, 6.88, 7.6], "O90": [7.06, 5.07, 9.91], "O91": [11.66, 13.57, 0.97], "O92": [10.28, 4.9, 3.03], "O93": [-0.41, 8.76, 3.35], "O94": [1.37, 11.52, 1.85], "O95": [-1.88, 0.58, 10.56], "O96": [11.49, 6.86, 5.94], "O98": [5.18, 1.68, 3.14], "O99": [8.61, 5.23, 0.7], "O103": [3.35, 0.43, 5.08], "O104": [7.52, 6.19, 4.37], "O105": [7.79, 10.37, 11.15], "O107": [10.01, 7.37, 1.44], "Bi108": [1.03, 9.89, 4.24]}}]}